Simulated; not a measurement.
{"formula": "Mg3(BO3)2", "space_group": "Pnnm", "property": "formation and cohesive energy", "units": {"formation energy": "eV per atom", "cohesive energy": "eV per atom"}, "notes": ["The measured volume is a single paper's, mostly at room temperature, and other papers' can differ from it by 1 or 2%.", "These energies are for 0 K, without zero-point motion, and without spin–orbit coupling unless their method names it.", "The starting structure is a measured one from the Crystallography Open Database, with 22 atoms in the primitive cell.", "A method without structure_from relaxed the crystal itself. Its time sums all of its runs on this crystal, with any search of magnetic orders. A method with structure_from starts from that ground state, whose runs its time leaves out, and so does one with relaxed_again_from, which then relaxes the crystal by its own method. Runs on elements and free atoms, which many crystals share, are mostly left out too. Machines differ, so like runs' times can differ severalfold. K-points are counted before symmetry."], "calculated": {"the local density approximation": [{"method": "LDA", "program": "dft", "notes": ["Its PAW files were made for PBE, and in tests two programs' LDA formation energies typically differed by 0.01 eV per atom, and by 0.02 in oxides."], "values": {"formation energy": -2.972}, "volume_above_measured_percent": -3.6, "vCPU_hours": 0.074, "longest_run": "LDA single point (22 atoms, 48 k-points, spin-polarised): 14 s on 4 vCPUs (AMD EPYC)"}], "GGAs": [{"method": "BLYP", "program": "dft", "values": {"formation energy": -2.81}, "volume_above_measured_percent": 5.2, "vCPU_hours": 0.066, "longest_run": "BLYP relaxation (22 atoms, 48 k-points, 6 steps): 13 s on 4 vCPUs (AMD EPYC)"}, {"method": "PBE", "program": "dft", "values": {"formation energy": -2.641}, "volume_above_measured_percent": 3.2, "vCPU_hours": 0.087, "longest_run": "PBE relaxation (22 atoms, 48 k-points, 7 steps): 12 s on 4 vCPUs (AMD EPYC)"}, {"method": "PBEsol", "program": "dft", "values": {"formation energy": -2.711}, "volume_above_measured_percent": 0.2, "vCPU_hours": 0.11, "longest_run": "PBEsol single point with band energies (22 atoms, 48 k-points, bands at 86 k-points): 14 s on 16 vCPUs (Intel Xeon)"}, {"method": "revPBE", "program": "dft", "values": {"formation energy": -2.503}, "volume_above_measured_percent": 6.0, "vCPU_hours": 0.073, "longest_run": "revPBE relaxation (22 atoms, 48 k-points, 7 steps): 14 s on 4 vCPUs (AMD EPYC)"}, {"method": "RPBE", "program": "dft", "values": {"formation energy": -2.491}, "volume_above_measured_percent": 6.8, "vCPU_hours": 0.071, "longest_run": "RPBE single point (22 atoms, 48 k-points, spin-polarised): 14 s on 4 vCPUs (AMD EPYC)"}], "GGAs with dispersion forces": [{"method": "PBE+D3", "program": "dft", "values": {"formation energy": -2.71}, "volume_above_measured_percent": 0.6, "vCPU_hours": 0.084, "longest_run": "PBE+D3 relaxation (22 atoms, 48 k-points, 5 steps): 12 s on 4 vCPUs (AMD EPYC)"}, {"method": "revPBE+D3", "program": "dft", "values": {"formation energy": -2.64}, "volume_above_measured_percent": 0.5, "vCPU_hours": 0.12, "longest_run": "revPBE+D3 single point (22 atoms, 48 k-points, spin-polarised): 14 s on 4 vCPUs (AMD EPYC)"}], "meta-GGAs": [{"method": "r²SCAN", "program": "dft", "values": {"formation energy": -2.884, "cohesive energy": 6.03}, "volume_above_measured_percent": -0.2, "vCPU_hours": 0.11, "longest_run": "r²SCAN single point with band energies (22 atoms, 48 k-points, bands at 86 k-points): 50 s on 4 vCPUs (AMD EPYC 7R43)"}, {"method": "r²SCAN+D3", "program": "dft", "values": {"formation energy": -2.919}, "volume_above_measured_percent": -1.4, "vCPU_hours": 0.13, "longest_run": "r²SCAN+D3 single point (22 atoms, 180 k-points): 22 s on 4 vCPUs (Intel Xeon)"}, {"method": "r²SCAN+D4", "program": "dft", "values": {"formation energy": -2.92}, "volume_above_measured_percent": -1.0, "vCPU_hours": 0.13, "longest_run": "r²SCAN+D4 single point (22 atoms, 180 k-points): 22 s on 4 vCPUs (Intel Xeon)"}, {"method": "r²SCAN+rVV10", "program": "dft", "values": {"formation energy": -2.927, "cohesive energy": 6.12}, "volume_above_measured_percent": -1.0, "vCPU_hours": 0.16, "longest_run": "r²SCAN+rVV10 single point (22 atoms, 48 k-points, spin-polarised): 17 s on 4 vCPUs (AMD EPYC)"}], "hybrid functionals": [{"method": "B3LYP", "program": "dft", "values": {"formation energy": -2.939}, "volume_above_measured_percent": 1.8, "vCPU_hours": 0.25, "longest_run": "B3LYP relaxation (22 atoms, 18 k-points, 6 steps): 21 s on 16 vCPUs (AMD EPYC)"}, {"method": "HSE06", "program": "dft", "values": {"formation energy": -2.756}, "volume_above_measured_percent": -0.1, "vCPU_hours": 0.27, "longest_run": "HSE06 single point with band energies (22 atoms, 32 k-points, bands at 1 k-point): 22 s on 16 vCPUs (Intel Xeon)"}, {"method": "HSE06+D3", "program": "dft", "values": {"formation energy": -2.823}, "volume_above_measured_percent": -2.8, "vCPU_hours": 0.4, "longest_run": "HSE06+D3 relaxation (22 atoms, 18 k-points, 6 steps): 40 s on 16 vCPUs (Intel Xeon)"}, {"method": "HSEsol", "program": "dft", "values": {"formation energy": -2.83}, "volume_above_measured_percent": -2.2, "vCPU_hours": 0.74, "longest_run": "HSEsol relaxation (22 atoms, 18 k-points, 6 steps): 1.9 min on 16 vCPUs (Intel Xeon)"}, {"method": "PBE0", "program": "dft", "values": {"formation energy": -2.764}, "volume_above_measured_percent": -0.1, "vCPU_hours": 0.32, "longest_run": "PBE0 relaxation (22 atoms, 18 k-points, 4 steps): 32 s on 16 vCPUs (Intel Xeon)"}, {"method": "r²SCAN0", "program": "dft", "values": {"formation energy": -2.933}, "volume_above_measured_percent": -2.0, "vCPU_hours": 0.34, "longest_run": "r²SCAN0 relaxation (22 atoms, 18 k-points, 6 steps): 37 s on 16 vCPUs (Intel Xeon)"}, {"method": "r²SCANh", "program": "dft", "values": {"formation energy": -2.904}, "volume_above_measured_percent": -0.9, "vCPU_hours": 0.32, "longest_run": "r²SCANh relaxation (22 atoms, 18 k-points, 5 steps): 34 s on 16 vCPUs (Intel Xeon)"}]}}